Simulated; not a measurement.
{"formula": "SrIn5Ga2", "space_group": "Immm", "property": "relaxed structure and formation energy", "method": {"name": "r²SCAN", "program": "dft", "known_error": "On alloys and other crystals with few anions or none in our tests, it missed measured formation enthalpies by 0.05 eV per atom and volumes by 1.5% on average. Its competing phases and elements may have used any of our builds. Put on one zero, their energies agreed within 0.13 meV per atom in nine of ten, but about one magnetic run in fifty ended in another state."}, "notes": ["A learned potential took the relaxation's first steps, and DFT finished it. No distortion of lower symmetry was looked for, except any that an order of spins or orbitals brings, so the crystal may be unstable against one.", "The hull is built from a list of measured and predicted phases of these elements, in the same method. Most of those were relaxed by a learned potential and then loosely by DFT, which in a few left the potential's cell as it was.", "The states at the Fermi level are averaged over about 0.1 eV.", "A label such as In1 counts that element's sites, in the structure's order.", "The formation energy is relative to fcc Sr (ferromagnetic in r²SCAN, unlike the real metal; the moments lower that metal by about 8 meV per Sr atom), tetragonal In and α-Ga.", "Our list of phases has no other structure of this formula, so none was compared."], "values": {"formation_energy_eV_per_atom": -0.197, "energy_above_hull_meV_per_atom": 83, "cohesive_energy_eV_per_atom": 2.63, "band_gap_eV": 0.0, "states_at_fermi_level_per_eV_per_atom": 0.34, "unenhanced_sommerfeld_coefficient_mJ_per_K2_per_mol_of_atoms": 0.8, "density_g_per_cm3": 6.35, "volume_Å3_per_atom": 26.18, "magnetic_order": "none", "dimensions_of_bonding": 3, "is_polar": false, "nearest_neighbours_Å": {"In–Ga": 2.68, "Sr–Ga": 3.28}, "neighbours": {"Sr": "4 Ga at 3.28 Å and 12 In (8 at 3.90 and 4 at 3.95 Å)", "In1": "2 Ga at 2.68 Å (180° apart) and 8 In at 3.28 Å", "In2": "3 Ga (1 at 2.91 and 2 at 3.10 Å), 6 In at 3.09 to 3.61 Å and 3 Sr (2 at 3.90 and 1 at 3.95 Å)", "Ga": "7 In (1 at 2.68, 2 at 2.91 and 4 at 3.10 Å) and 2 Sr at 3.28 Å"}, "lowest_mixture_of_other_formulas": [{"formula": "SrIn6", "space_group": "P4/nbm", "share_of_atoms": 0.438, "formation_energy_eV_per_atom": -0.297, "structure_is_from": "Alexandria"}, {"formula": "SrGa4", "space_group": "I4/mmm", "share_of_atoms": 0.312, "formation_energy_eV_per_atom": -0.479, "structure_is_from": "the Materials Project"}, {"formula": "In", "share_of_atoms": 0.25}], "energy_above_that_mixture_meV_per_atom": 83}, "structure": {"cell": {"a": 4.517, "b": 9.175, "c": 10.106}, "sites": [["Sr", "2a", 0, 0, 0], ["In", "2d", 0.5, 0, 0.5], ["In", "8l", 0, 0.1965, 0.3474], ["Ga", "4j", 0.5, 0, 0.2351]], "relaxed_in": "r²SCAN", "before_relaxation": {"source": "a calculated one from the Alexandria database", "space_group": "Immm", "cell": {"a": 4.635, "b": 9.179, "c": 10.185}, "sites": [["Sr", "2a", 0, 0, 0], ["In", "2d", 0.5, 0, 0.5], ["In", "8l", 0, 0.1916, 0.3461], ["Ga", "4j", 0.5, 0, 0.2307]]}}, "notes_on_the_results": {"notes": ["No moments survive from a start with parallel spins."]}, "run_times": {"relaxation_and_ground_state": ["The learned potential PET-MAD, first guess at the structure, which DFT may not use (8 atoms): 14 s on 4 vCPUs (AMD EPYC).", "r²SCAN single point, 4 runs (8 atoms): from 6 s (160 k-points, light settings) to 12 s (432 k-points) on 4 vCPUs, summing to 37 s.", "r²SCAN relaxation, 2 runs (8 atoms, 5 steps): 8 s (256 k-points) and 23 s (432 k-points) on 16 vCPUs.", "r²SCAN single point with band energies (8 atoms, 288 k-points, bands at 204 k-points): 12 s on 16 vCPUs (Intel Xeon).", "Together these used 15 vCPU-minutes."]}}